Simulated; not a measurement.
{"fragment": "MoF3", "formula": "MoF3", "face": "Mo(110)", "about": "Part of a network of reactions for the thermal atomic layer deposition of Mo on itself. The slab was cut from the crystal at rev-vdW-DF2's lattice (a = 3.149 Å), and is 6.7 Å thick, with its lowest 50% of atoms held. In rev-vdW-DF2's tests of this slab with Cl, CO and an adatom, a finer k-mesh than the energies' moved an energy of adsorption by up to 0.03 eV (1.5%), a wider cell (where the site was the same) by 0.02 eV (0.8%), and more held layers by 0.02 eV (0.9%), where the percentages are of those energies' mean size. ", "method": "Plane-wave PAW DFT. rev-vdW-DF2 made the structures and vibrations, from starts that learned potentials proposed, and r²SCAN+rVV10, optB88-vdW and RPBE are single points on those structures. optB88-vdW is close kin to rev-vdW-DF2, so their agreement shows little, and RPBE has no dispersion, so it binds large fragments too weakly. A star marks what is adsorbed. Each fragment is alone in its cell on a clean face, where a film that grows is crowded and rough. Energies are electronic, with no zero-point energy unless they say so. The slab is Mo64, with its lowest 32 atoms held, in a cell of 1.12 nm² by 22.5 Å, with a dipole correction. Its k-mesh is 2×2 shifted for structures and 3×3 for energies, which are extrapolated from a Gaussian smearing of 0.2 eV. Each energy had a search for lower electronic states. rev-vdW-DF2's also tested for a magnet, and the other methods have spin only where it found one. Free molecules and solids were relaxed in rev-vdW-DF2 too, in cells and meshes of their own, and each method has one cutoff for them and the slab. Atoms count as bonded within 1.22 times the sum of their covalent radii plus 0.1 Å, and hollows of different stacking aren't told apart. Wavenumbers are with the slab held still, so by the reduced mass the stretch of a bond to one of its atoms is too low, by up to about half where that atom is much the lighter.", "search": "The learned potential PET-MAD relaxed 56 starts, which were made by docking it at random sites. It then tried 32 changes to the lowest. Another learned potential relaxed 96 more starts. DFT relaxed 5 of the proposed structures.", "known_errors": ["Against 9 binding energies of H, O and small molecules on Ru, Rh and Ir, derived from measurements, the mean absolute error was 0.33 eV (29% of the mean size) in rev-vdW-DF2, 0.49 (43%) in r²SCAN+rVV10, 0.33 (29%) in optB88-vdW and 0.29 (25%) in RPBE. In rev-vdW-DF2, all of them were too strong. RPBE's error is mostly that of NH₃ and two alkanes, which it binds too weakly or not at all. In rev-vdW-DF2, 7 differences between them of over 0.2 eV (0.61 on average) were 25% off, and 100% had the right sign. So rev-vdW-DF2 missed our pass mark (0.2 eV and 25%, with differences under 50% off and 85% right in sign). Trends between faces are barely tested. No measured case had a halogen, a precursor or a large ligand, or was on Mo or a compound.", "In all 26 whole reactions that were checked against tabulated enthalpies (of metal halides, carbonyls and RuO₄), all four methods put the way from the gaseous precursor to the film too far uphill, by a mean 1.6 to 1.9 eV a molecule (47% to 57% of the mean size). Their spread doesn't show this error, and how it's shared among the steps is unknown.", "A random 75 early fragments were searched again, about three times as hard and from another seed. In rev-vdW-DF2 that found a state over 0.1 eV lower (3% of a mean formation energy) in 6 of them, by at most 0.8 eV. The larger ones among them had had about 50 to 65 starts on PET-MAD, where later ones have 112."], "first_starts_that_became_something_else_on_PET-MAD": {"MoF2* + F*": 27}, "adsorption_energy_eV": {"reaction": "MoF3(g) → MoF3*", "unpaired_electrons_in_the_gas": 3, "rev-vdW-DF2": -4.28, "r²SCAN+rVV10": -4.24, "optB88-vdW": -4.26, "RPBE": -3.05, "range": "1.23 eV, 31% of their mean size (0.04 eV without RPBE)", "signs": "agree"}, "formation_energy_eV": {"reaction": "Mo(solid) + 3 HF(g) → MoF3* + 1.5 H2(g)", "rev-vdW-DF2": -2.77, "r²SCAN+rVV10": -3.1, "optB88-vdW": -3.09, "RPBE": -2.1, "range": "1.00 eV, 36% of their mean size (0.33 eV without RPBE)", "signs": "agree"}, "desorption": {"about": "Whole, by detailed balance with an ideal gas, assuming that every collision sticks with no barrier, on 15 sites a nm². It may react sooner. The adsorbate's atoms vibrate harmonically on a rigid slab, with imaginary modes and those under 50 cm⁻¹ raised to that, which understates the entropy of what is loosely bound.", "°C": [200, 300, 400], "rev-vdW-DF2_zero_point_change_on_adsorbing_eV": 0.04, "free_energy_of_adsorption_at_10_Pa_eV": {"rev-vdW-DF2": [-2.86, -2.57, -2.29], "r²SCAN+rVV10": [-2.81, -2.53, -2.25], "optB88-vdW": [-2.83, -2.55, -2.27], "RPBE": [-1.63, -1.34, -1.06]}, "log10_rate_constant_per_s": {"rev-vdW-DF2": [-26.6, -18.8, -13.4], "r²SCAN+rVV10": [-26.2, -18.5, -13.1], "optB88-vdW": [-26.3, -18.6, -13.2], "RPBE": [-13.5, -8.0, -4.2], "range": [13.1, 10.8, 9.2], "range_without_RPBE": [0.4, 0.3, 0.3]}}, "in_rev-vdW-DF2": {"bonded": "Mo to 4 Mo; F to 1 Mo (×2)", "bonds_to_the_slab_Å": {"Mo1–Mo(s)": [2.54, 2.56, 2.89, 2.9], "F2–Mo(s)": [2.1], "F4–Mo(s)": [2.1]}, "own_bonds_Å": {"Mo1–F2": 2.05, "Mo1–F3": 1.9, "Mo1–F4": 2.05}, "bader_charge_e": -0.84, "bader_charges_e": {"Mo1": 1.14, "F2": -0.68, "F3": -0.62, "F4": -0.68}, "work_function_eV": {"clean": 4.84, "with_it": 5.67}, "d_band_centre_of_the_bonded_atoms_when_clean_eV": -0.21, "largest_move_of_a_slab_atom_Å": 0.13, "wavenumbers_cm-1": "29 93 130 140 164 196 204 333 333 439 454 604", "poses_and_their_eV_above_it_on_the_structures_mesh": [["Mo to 4 Mo; F to 1 Mo (×2)", 0.0], ["Mo to 4 Mo; F to 1 Mo (×3)", 0.29], ["Mo to 4 Mo; F to 1 Mo (×2)", 0.51], ["Mo to 4 Mo; F to 1 Mo; F to 2 Mo", 0.51]], "structure_Å": "Mo1 0.00 0.00 1.98; F2 1.65 -1.18 2.22; F3 0.03 0.04 3.88; F4 -1.67 1.16 2.22; Mo(s) 0.93 1.32 0.02; Mo(s) 1.81 -1.29 0.13; Mo(s) -1.83 1.28 0.13; Mo(s) -0.95 -1.33 0.01"}, "doubts": ["Some of these results are doubtful; see the notes after them."], "notes_on_the_results": {"doubts": ["In DFT 1 of its 5 starts didn't stay whole, and the lowest of those became MoF2* + F*, so this minimum may be a high and short-lived one, whose energy is no guide to how strongly the face binds it."]}, "run_times": ["a search for a fragment's poses with the learned potential PET-MAD (68 atoms): 192 s on 16 vCPUs (AMD EPYC).", "relaxations with a learned potential, and not DFT (68 atoms): 14 s on one shared H100.", "rev-vdW-DF2 relaxation of a slab, 6 runs (64 to 68 atoms): 29 to 169 s each on 16 vCPUs (AMD EPYC).", "rev-vdW-DF2 single point on a slab, with a search for lower electronic states, 3 runs (64 to 68 atoms): 19 to 242 s each on 16 vCPUs (AMD EPYC).", "r²SCAN+rVV10 single point on a slab, with a search for lower electronic states, 2 runs (64 to 68 atoms): 123 to 125 s each on 16 vCPUs (AMD EPYC).", "optB88-vdW single point on a slab, with a search for lower electronic states, 2 runs (64 to 68 atoms): 37 to 39 s each on 16 vCPUs (AMD EPYC).", "RPBE single point on a slab, with a search for lower electronic states, 2 runs (64 to 68 atoms): 32 s each on 16 vCPUs (AMD EPYC).", "rev-vdW-DF2 force constants of an adsorbate by finite differences in the DFT code (68 atoms): 257 s on 16 vCPUs (AMD EPYC)."]}